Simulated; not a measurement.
{"formula": "NaTaOCl4", "space_group": "C2", "property": "Bader charges", "method": {"name": "r²SCAN+rVV10, with Bader's analysis of the density", "program": "our DFT code", "known_error": "In our tests on over 100 crystals, our DFT code's and VASP's mean charges of an element differed by 0.01 e in the median, and by about 0.3 e at most, in perchlorates, where our DFT code's match a calculation with all the electrons."}, "notes": ["A Bader charge is not an oxidation state: in a salt it's usually smaller, and in an alloy it also counts how the atoms share the space.", "Our own script averages the atoms' charges, and gives any maximum of the density on a bond between two like atoms of a non-metal or metalloid to those atoms.", "The values leave out spin–orbit coupling.", "The remaining notes are on the crystal's structure and ground state.", "The gap of a halide in r²SCAN+rVV10 is typically 25 to 35% too narrow, by our tests."], "values": {"mean_charges_e": {"Na": 0.91, "Ta": 2.79, "O": -1.18, "Cl": -0.63}, "mean_basin_volumes_Å3": {"Na": 10.2, "Ta": 10.1, "O": 14.5, "Cl": 30.2}}, "structure": {"cell": {"a": 12.415, "b": 3.842, "c": 6.824, "beta": 106.88}, "sites": [["Na", "2a", 0, 0, 0], ["Ta", "2b", 0, 0.4824, 0.5], ["O", "2b", 0, 0.9986, 0.5], ["Cl", "4c", 0.136, 0.5039, 0.3144], ["Cl", "4c", 0.1427, 0.5049, 0.82]], "relaxed_in": "r²SCAN+rVV10", "starting_structure": "a calculated one, made by putting other elements into a structure from the Materials Project or the Crystallography Open Database and relaxing it with the learned potential PET-OMat"}, "ground_state": {"method": "r²SCAN+rVV10", "program": "our DFT code", "energy_above_hull_meV_per_atom": 14, "magnetic_order": "none"}, "run_times": {"this_property": ["Our DFT code, r²SCAN+rVV10 single point with Bader charges (7 atoms, 240 k-points): 57 s on 4 vCPUs (Intel Xeon)."]}}